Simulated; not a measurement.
{"formula": "CoI2·2H2O", "space_group": "P-1", "property": "effective masses", "method": {"name": "r²SCAN+U+rVV10 without spin–orbit coupling or phonons, as the bare bands' conductivity masses, averaged over each edge's carriers at 300 K", "program": "The DFT code and BoltzTraP2 26.3.1"}, "notes": ["A carrier's mass is the harmonic mean over directions.", "The distance to the next band is the least at one k-point, among the states within 0.1 eV of the edge.", "Spin–orbit coupling on its heavy atoms can change the masses markedly.", "The moments are held in their order, which a real crystal may have lost at 300 K. Another order, even of nearly the same energy, can halve or double a heavy mass.", "Values are capped at 50 mₑ. A heavier mass is only rough, and the interpolation's noise can make it far too light.", "These masses can depend strongly on the U, and with the same U two codes differed by a quarter in one of our tests. Real carriers in such a crystal may hop as small polarons, which are left out.", "The remaining notes are on the crystal's structure and ground state.", "In our tests on oxides, the gap in r²SCAN with a U missed measured ones by 0.5 eV on average, and was about as often too wide as too narrow.", "r²SCAN+U+rVV10 can choose the wrong magnetic order, or give one to a crystal that really has none.", "With a U, an order of the d orbitals can distort a crystal far more than it really does."], "caution": "Some of these results are doubtful; see the notes after them.", "values": {"electron_mass_mₑ": 22, "electron_masses_by_direction_mₑ": {"at 2° from a": 12, "at 5° from b": 20, "normal to the ab plane": "over 50"}, "electron_density_of_states_mass_mₑ": 15, "effective_density_of_conduction_states_at_300_K_per_cm3": 1.4e+21, "distance_to_the_next_conduction_band_of_its_spin_eV": 0.28, "hole_mass_mₑ": 0.89, "hole_masses_by_direction_mₑ": {"along a": 0.3, "at 4° from b": "over 50", "at 2° from the normal to the ab plane": "over 50"}, "hole_density_of_states_mass_mₑ": 3.9, "effective_density_of_valence_states_at_300_K_per_cm3": 2e+20, "distance_to_the_next_valence_band_of_its_spin_eV": 0.51}, "structure": {"cell": {"a": 4.055, "b": 5.788, "c": 6.59, "alpha": 97.6, "beta": 105.97, "gamma": 92.75}, "sites": [["Co", "1a", 0, 0, 0], ["O", "2i", 0.0602, 0.7249, 0.168], ["H", "2i", 0.125, 0.3981, 0.8565], ["H", "2i", 0.158, 0.7603, 0.3228], ["I", "2i", 0.3722, 0.7755, 0.7311]], "relaxed_in": "r²SCAN+U+rVV10 (U = 2.3 eV on Co)", "starting_structure": "a guess, made by putting other elements into a known structure and scaling its cell"}, "ground_state": {"method": "r²SCAN+U+rVV10", "program": "dft", "energy_above_hull_meV_per_atom": 5, "magnetic_order": "antiferromagnetic"}, "notes_on_the_results": {"notes": ["Electrons: 11.9 mₑ at 2° from a, 19.5 at 5° from b and 2300 normal to the ab plane, with a harmonic mean of 22.1. Their density-of-states mass, with all bands and valleys, is 14.6 mₑ. At the edge's own wavevector, the next band of its spin lies 0.51 eV higher. Among the states within 0.1 eV of the edge, that vertical distance falls to about 0.28 eV.", "Holes: 0.30 mₑ along a, 62 at 4° from b and 1100 at 2° from the normal to the ab plane, with a harmonic mean of 0.89. Their density-of-states mass, with all bands and valleys, is 3.95 mₑ. At the edge's own wavevector, the next band of its spin lies 0.62 eV lower. Among the states within 0.1 eV of the edge, that vertical distance falls to about 0.51 eV.", "The magnetic cell is twice as large as the crystal's primitive cell. That folds the bands, so the next band can be the same one, brought from another wavevector.", "The remaining notes are on the crystal's structure and ground state.", "The crystal's relaxation began in space group C2/m with 9 atoms in the primitive cell, and didn't keep that symmetry."], "on_the_method": {"known_error": "We have no test on magnets or on bands as narrow as its electrons', whose masses depend strongly on the functional and the U, and whose real carriers often hop as small polarons."}}, "run_times": {"this_property": ["r²SCAN+U+rVV10 single point with band energies, 5 runs (18 atoms, 128 k-points, spin-polarised): from 16 s (bands at 142 k-points) to 58 s (bands at 320 k-points) on 16 vCPUs, summing to 2.6 min.", "BoltzTraP2, band interpolation and Boltzmann transport (18 atoms, 6 bands, 486 irreducible k-points): 8 s on 4 vCPUs (AMD EPYC).", "Together these used 42 vCPU-minutes."]}}